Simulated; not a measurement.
{"formula": "Y2PdAg", "space_group": "Fm-3m", "property": "plasma frequency and Fermi velocity", "method": {"name": "r²SCAN", "program": "The DFT code and BoltzTraP2 26.3.1", "known_error": "In our tests on 28 metals, its plasma frequencies missed the measured ones by 13% in the median and were mostly too high, most of all in the magnets Fe and FeSn, at 1.7 and 2.6 times the measured."}, "notes": ["BoltzTraP2 interpolated the bands from 195 irreducible k-points. The sums over the Fermi surface are at 300 K, without spin–orbit coupling. The plasma frequency is Drude's, unscreened. All electrons are taken to have one mean free path λ, which isn't calculated. Correlations that make electrons heavier are left out."], "structure": {"cell": {"a": 7.119}, "sites": [["Y", "8c", 0.25, 0.25, 0.25], ["Pd", "4a", 0, 0, 0], ["Ag", "4b", 0.5, 0.5, 0.5]], "relaxed_in": "r²SCAN", "starting_structure": "a calculated one from the Alexandria database"}, "values": {"plasma_frequency_eV": 5.51, "rms_fermi_velocity_1e5_m_per_s": 5.96, "resistivity_times_mean_free_path_1e-16_ohm_m2": 10.2}, "ground_state": {"method": "r²SCAN", "program": "dft", "energy_above_hull_meV_per_atom": 31, "magnetic_order": "none"}, "notes_on_the_results": {"notes": ["On their own k-mesh, these sums have 0.74 states per eV and atom at the Fermi level."]}, "run_times": {"this_property": ["r²SCAN single point with band energies, 5 runs (4 atoms, 8×8×8 k-mesh): from 9 s (bands at 195 k-points) to 18 s (bands at 320 k-points) on 4 vCPUs, summing to 59 s.", "BoltzTraP2, band interpolation and Boltzmann transport, 3 runs (4 atoms): from 10 s (4 bands, 195 irreducible k-points) to 11 s (4 bands, 84 irreducible k-points) on 4 vCPUs, summing to 32 s.", "Together these used 6.1 vCPU-minutes."]}}